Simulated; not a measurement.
{"formula": "Ti3SiN", "space_group": "Cmcm", "property": "plasma frequency and Fermi velocity", "method": {"name": "r²SCAN", "program": "The DFT code and BoltzTraP2 26.3.1", "known_error": "In our tests on 28 metals, its plasma frequencies missed the measured ones by 13% in the median and were mostly too high, most of all in the magnets Fe and FeSn, at 1.7 and 2.6 times the measured."}, "notes": ["BoltzTraP2 interpolated the bands from 283 irreducible k-points. The sums over the Fermi surface are at 300 K, without spin–orbit coupling. The plasma frequency is Drude's, unscreened. All electrons are taken to have one mean free path λ, which isn't calculated. Correlations that make electrons heavier are left out."], "values": {"plasma_frequency_eV": 3.42, "rms_fermi_velocity_1e5_m_per_s": 3.53, "resistivity_times_mean_free_path_1e-16_ohm_m2": 15.6, "lowest_plasma_frequency_eV": 2.16, "highest_plasma_frequency_eV": 4.75, "resistivity_times_mean_free_path_along_best_axis_1e-16_ohm_m2": 8.52, "resistivity_times_mean_free_path_along_worst_axis_1e-16_ohm_m2": 34.3}, "structure": {"cell": {"a": 3.123, "b": 10.369, "c": 8.037}, "sites": [["Ti", "4c", 0, 0.0503, 0.25], ["Ti", "8f", 0, 0.37, 0.0483], ["Si", "4c", 0, 0.7458, 0.25], ["N", "4a", 0, 0, 0]], "relaxed_in": "r²SCAN", "starting_structure": "a calculated one, made by putting other elements into a structure from the Materials Project or the Crystallography Open Database and relaxing it with the learned potential PET-OMat"}, "ground_state": {"method": "r²SCAN", "program": "dft", "energy_above_hull_meV_per_atom": 0, "magnetic_order": "none"}, "notes_on_the_results": {"notes": ["The plasma frequency is 4.75 eV along a, 2.79 along c and 2.16 along b, with a root mean square of 3.42.", "The resistivity times λ is 8.52 × 10⁻¹⁶ Ω m² along a, 22.1 along c and 34.3 along b, with a harmonic mean of 15.6."]}, "run_times": {"this_property": ["r²SCAN single point with band energies, 3 runs (10 atoms, 432 k-points): from 8 s (bands at 120 k-points) to 10 s (bands at 283 k-points) on 16 vCPUs (AMD EPYC), summing to 27 s.", "BoltzTraP2, band interpolation and Boltzmann transport, 2 runs (10 atoms, 8 bands): 3 s (120 irreducible k-points) and 4 s (283 irreducible k-points) on 4 vCPUs (AMD EPYC).", "Together these used 7.7 vCPU-minutes."]}}